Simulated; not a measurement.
{"formula": "Sb2Te3", "space_group": "R-3m", "property": "point defect", "of": {"defect": "Sb on Te's site", "site": ["Te", "6c", 0, 0, 0.2148]}, "method": {"name": "DD-RSH-CAM supercell at one k-point, with the atoms relaxed from where r²SCAN+rVV10 left them after a search in PBEsol, and corrected for its size, with r²SCAN+rVV10's changes of energy in a larger supercell of 95 atoms", "program": "VASP 6.6.1, with our DFT code for the band gap and the permittivities, and pydefect 0.10.1 for the correction", "known_error": "This sort of defect wasn't checked systematically, but donors' levels deeper than 0.1 eV were 0.4 eV from measured ones on average, and anion vacancies' 0.2 eV; those tests had no larger supercell and no relaxation in the hybrid."}, "notes": ["Those differ slightly, which adds to the error of any difference between the runs, and can by itself fail a check.", "Only the nearest neighbours are listed, so longer bonds may be left out. An element's sites are numbered in the order in which the structure lists them.", "A shallow level's depth isn't the hybrid's own, since the model takes its mass and permittivity from the study in r²SCAN.", "The remaining notes are on the crystal's structure and ground state.", "The ground state's two gaps alone don't show whether spin–orbit coupling has inverted the bands.", "Without spin–orbit coupling, a narrow gap in r²SCAN+rVV10 of a compound of Sb, Te, Hg or Tl can be too wide as well as too narrow.", "With spin–orbit coupling a gap in r²SCAN+rVV10 is usually too narrow, unless the bands are inverted, so it needn't be nearer the real one than the gap without."], "caution": "Some of these results are doubtful; see the notes after them.", "structure": {"cell": {"a": 4.284, "c": 30.999}, "sites": [["Sb", "6c", 0, 0, 0.3971], ["Te", "3a", 0, 0, 0], ["Te", "6c", 0, 0, 0.2148]], "relaxed_in": "r²SCAN+rVV10", "starting_structure": "a measured one from the Crystallography Open Database"}, "values": {"host_band_gap_eV": 0.3, "stable_charges": [0, -1], "transition_levels": [{"charges": "0/-1", "above_valence_band_eV": 0.0, "below_conduction_band_eV": 0.3, "kind": "shallow acceptor"}]}, "ground_state": {"method": "r²SCAN+rVV10", "program": "our DFT code", "energy_above_hull_meV_per_atom": 0, "magnetic_order": "none"}, "notes_on_the_results": {"notes": ["Charges from +1 to −1 were calculated, in a supercell of 50 atoms whose images lie 11.3 Å apart. There, at one mean-value k-point, away from Γ, VASP relaxed 16 defect structures with PBEsol, and then, with r²SCAN+rVV10, the best at each charge that the defect held. A relaxation stops, often at its first step in the second functional, once it is predicted to gain under 4 meV more in the first or 8 meV in the second, and that gain is counted. One that runs out of steps may have up to 50 meV left. The size correction (after Kumagai and Oba) uses a static permittivity of 26 to over 200 by axis, from our DFT code's perturbation theory with r²SCAN. That functional gives this crystal a direct gap of only 0.31 eV, so the permittivity is a rough one, from a coarse k-mesh that avoids the points of high symmetry. Each of two sites of Te had its own search through the charges. The numbers here are for the site Te2, on which the defect costs least in r²SCAN+rVV10, to within 0.05 eV, at a charge of −1.", "VASP then relaxed the perfect cell and two of the defect's structures in DD-RSH-CAM, on the same lattice but without dispersion forces. The perfect cell's atoms moved by up to 0.05 Å, which gained 0.08 eV, and the defect's structures were given the same moves beforehand. The valence-band top is the perfect cell's highest level, moved by r²SCAN's step from its k-point to the true top. The gap of 0.30 eV is DD-RSH-CAM's by our DFT code on r²SCAN's structure, plus the 0.01 eV by which relaxing widened it at the cell's k-point. These values leave out spin–orbit coupling, which narrows the ground state's gap by 0.20 eV. DD-RSH-CAM's share of exact exchange falls from 100% at short range to 3% at long range, which is the inverse of the crystal's electronic permittivity, and is half way between at 0.4 Å.", "With r²SCAN+rVV10, VASP also relaxed the states that are stable or nearly so in a larger supercell, of 95 atoms whose images lie 14.9 Å apart, and corrected them likewise. That changed their energies by +0.04 eV at −1. DD-RSH-CAM wasn't run in that cell, and its energies at those charges are given the same changes.", "As the Fermi level rises through the gap, the defect's charge goes from 0 to −1. (0/−1) is shallow: no deeper state of its hole was found, and a hydrogen-like model with a calculated band mass of 0.14 free-electron masses binds it by under 0.01 eV. No positive state was found to be stable in the gap.", "Counting from the valence-band top, the study from r²SCAN+rVV10's energies, in HSE06's gap of 0.4 eV, has (0/−1) shallow, under 0.01 eV from the valence-band top by a hydrogen-like model.", "At a charge of −1, it has 3 Sb at 2.87 to 2.91 Å, where Te had 3 Sb at 2.99 Å.", "In DD-RSH-CAM some of the charge is in a band at a charge of 0, so that state is left out.", "The defect's own relaxation in DD-RSH-CAM gained 0.02 eV at −1.", "The levels on the other site are only for information, and are from r²SCAN+rVV10's energies in the first supercell, counted from HSE06's valence-band top. On Te1 it costs 0.19 eV more in mid-gap, and has (0/−1) shallow, under 0.01 eV from the valence-band top by a hydrogen-like model.", "These further numbers aren't settled. A state at a charge of 0 isn't counted, since some of the charge is in a band. If it is counted, then by DD-RSH-CAM's own states, at 0 and −1, (0/−1) lies 0.12 eV inside the valence band. The energy of so spread a hole depends on the cell. At its one k-point, the perfect crystal's highest filled level lies 0.29 eV below the valence-band top, and the hole gains up to 0.05 eV by exchange with itself.", "The remaining notes are on the crystal's structure and ground state.", "Learned potentials relaxed some other structures of this formula and put them higher, and DFT didn't calculate them, so one may still be lower."]}, "run_times": {"this_property": ["Our DFT code, r²SCAN DFPT permittivity and Born charges with their ground state (5 atoms, 338 k-points, further k-points of its own for the field's response): 1.8 min on 16 vCPUs (Intel Xeon).", "Our DFT code, RPA@r²SCAN dielectric matrix at one q-point with its ground state (5 atoms, 4 k-points, 685 empty bands, 150 eV screening cutoff): 7 s on 16 vCPUs (AMD EPYC).", "Our DFT code, DD-RSH-CAM single point (5 atoms, 100 k-points): 27 s on 16 vCPUs (AMD EPYC).", "Our DFT code, DD-RSH-CAM's screened stand-in single point with band energies, 4 runs (5 atoms, 100 k-points): from 44 s (bands at 3 k-points) to 89 s (bands at 8 k-points) on 16 vCPUs (AMD EPYC), summing to 3.9 min.", "Our DFT code, r²SCAN single point, 2 runs (5 atoms): 3 s (64 k-points) and 5 s (338 k-points) on 4 vCPUs (AMD EPYC 9R45).", "Our DFT code, r²SCAN single point with band energies (5 atoms, 169 k-points, bands at 88 k-points): 3 s on 16 vCPUs (Intel Xeon).", "Our DFT code, r²SCAN single point with band energies, 4 runs (5 atoms): from 3 s (121 k-points, bands at 4 k-points) to 5 s (169 k-points, bands at 23 k-points) on 4 vCPUs, summing to 16 s.", "Our DFT code, HSE06 single point with band energies (5 atoms, 100 k-points, bands at 8 k-points): 64 s on 16 vCPUs (AMD EPYC).", "Our DFT code, r²SCAN DFPT permittivity and Born charges with their ground state (5 atoms, 50 k-points): 73 s on 4 vCPUs (AMD EPYC).", "Our DFT code, r²SCAN DFPT Γ-point phonons with their ground state (5 atoms, 50 k-points): 2.5 min on 4 vCPUs (AMD EPYC).", "pydefect, finite-size charge corrections, 16 runs: 2 to 4 s each on 4 vCPUs, summing to 43 s.", "Its runs, timed or not, include those on the perfect crystal, and the semilocal search for the defect's structures."]}}